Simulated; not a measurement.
{"formula": "Na3Tl3VCl8", "space_group": "R-3m", "property": "refractive index and optical absorption", "method": {"name": "r²SCAN+U+rVV10 by independent particles, moved to HSE06's gap, without excitons, local fields, phonons or spin–orbit coupling", "program": "dft", "known_error": "We have no test on magnets, and in our tests on 54 other crystals with direct gaps over 1.2 eV, it missed the refractive index measured below the gap by 3% on average."}, "notes": ["In a magnet one shift for all transitions is crude, and those within an ion's own shell, which colour many such crystals, are missing. If p, d or f levels of Tl form a band edge, spin–orbit coupling mixes them, which can brighten a weak or forbidden transition, though not one that parity forbids.", "Spin–orbit coupling, which is left out, narrows the band gap by an estimated 0.16 eV, and may move the onsets by as much.", "The onsets share the error of HSE06's gap. In our tests on 44 magnetic insulators of 3d metals, HSE06 missed the measured gap, mostly an edge of absorption, by 0.7 eV on average, and was usually too wide.", "The remaining notes are on the crystal's structure and ground state.", "In our tests on five chlorides and bromides, the gap in r²SCAN with a U was up to 1.5 eV too narrow.", "With spin–orbit coupling a gap in r²SCAN+U+rVV10 is usually too narrow, so it needn't be nearer the real one than the gap without.", "r²SCAN+U+rVV10 can choose the wrong magnetic order, or give one to a crystal that really has none."], "caution": "The crystal's structure or ground state is in some doubt; see the notes after the results.", "structure": {"cell": {"a": 7.97, "c": 22.142}, "sites": [["Na", "9d", 0.5, 0, 0.5], ["Tl", "9e", 0.5, 0, 0], ["V", "3b", 0, 0, 0.5], ["Cl", "6c", 0, 0, 0.2359], ["Cl", "18h", 0.1521, 0.8479, 0.5643]], "relaxed_in": "r²SCAN+U+rVV10 (U = 1 eV on V)", "starting_structure": "a calculated one from the Alexandria database"}, "values": {"refractive_index_at_long_wavelengths": 1.83, "electronic_permittivity": 3.35, "refractive_index_at_589_nm": 1.88, "refractive_index_at_589_nm_by_polarisation": {"across c": 1.85, "along c": 1.93}, "birefringence_at_long_wavelengths": 0.07, "birefringence_at_589_nm": 0.077, "abbe_number": null, "onset_of_direct_absorption_at_1_per_μm_eV": 4.75, "onset_above_band_gap_eV": 2.22, "onset_of_direct_absorption_at_10_per_μm_eV": 4.86, "direct_absorption_at_589_nm_per_μm": 0, "efficiency_of_an_ideal_solar_cell_0.5_μm_thick_by_direct_absorption_percent": 2.0}, "ground_state": {"method": "r²SCAN+U+rVV10", "program": "dft", "energy_above_hull_meV_per_atom": 41, "magnetic_order": "ferromagnetic", "kind_of_order_is_decided_in_this_method": false}, "notes_on_the_results": {"notes": ["Every transition is moved up by 0.71 eV, which makes the least direct gap 2.61 eV, as in HSE06. The band gap in HSE06 is 2.53 eV, and without phonons nothing is absorbed between the two.", "The transition across r²SCAN+U+rVV10's least direct gap, at Γ, is weak: its Kane energy 2|p|²/m is 0.09 eV, as a mean over polarisations (0.00 across c and 0.26 along c). That is summed over the 3 transitions within about 0.03 eV of the lowest. The first transition at that point whose mean Kane energy is 1 eV or more lies 2.43 eV higher.", "Direct absorption that is under 1 per μm, but can still matter in a thick piece, begins at the least direct gap of 2.61 eV.", "The polarisations' onsets lie close together: their spread, from where one reaches 1 per μm to where all do, is 0.06 eV.", "Up to 10 eV, the mean ε₂, smoothed by 0.1 eV, has peaks of 5.0 at 7.4 eV and 4.6 at 8.4 eV.", "The mean index rises by 0.0363 from 656 to 486 nm, for an Abbe number of 24.1, which doesn't count, since the crystal absorbs at or near those wavelengths.", "Sunlight (AM1.5G) offers 5.8 mA/cm² above the band gap of 2.53 eV, of which a film 500 nm thick on a mirror, with no reflection at its front, absorbs 1.0 by direct transitions. With only the radiative loss of a perfect absorber with that gap, a film's efficiency would be 2.0%.", "The remaining notes are on the crystal's structure and ground state.", "The magnetic order is undecided, since the lowest states are too close to rank with confidence. The spins lie 8.0 Å or more apart and hardly couple, so they would be paramagnetic at all but the lowest temperatures."]}, "run_times": {"this_property": ["HSE06 single point with band energies (15 atoms, 25 k-points, bands at 3 k-points, spin-polarised): 22 s on 16 vCPUs (AMD EPYC).", "r²SCAN+U+rVV10 single point with independent-particle optics (15 atoms, 128 k-points, 147 bands, k·p interpolation between the k-points, spin-polarised): 23 s on 16 vCPUs (AMD EPYC).", "r²SCAN+U+rVV10 single point with independent-particle optics (15 atoms, 128 k-points, 1 k-point for the optics, 33 empty bands, spin-polarised): 31 s on 16 vCPUs (Intel Xeon).", "Together these used 20 vCPU-minutes."]}}